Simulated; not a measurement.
{"property": "core-level binding energies and their shifts (XPS)", "molecule": "Ni(dmamp)2", "molecule_name": "bis(1-dimethylamino-2-methyl-2-propoxo)nickel", "structure_from": "One conformer of a single free molecule, which r²SCAN+rVV10 in our DFT code relaxed from the learned potential OrbMol's. Some such vapours are largely dimers, and some of these compounds may never have been made.", "series": ["Core levels of compounds of Ni, as free molecules, changing the ligands", "Core levels of the compounds M(dmamp)2, as free molecules, changing the central atom M"], "definition": "A binding energy is the energy that takes one electron out of that atom's core shell, with the other electrons relaxed and the nuclei held, as in the main line of an X-ray photoelectron spectrum (XPS). It counts from the vacuum level. A shift is this line less the other, so that a positive one is a higher binding energy. Its initial-state part is the change in the depth of the shell's Kohn–Sham level without a hole, and its final-state part is the rest, which is negative where the hole is better screened. Satellites, multiplets and vibrations are left out.", "method": "Plane-wave PAW DFT in VASP 6.6.1, in r²SCAN, HSE06, RPBE and PBEsol, all on that one structure, with a cutoff of 450 eV, real-space projectors, Gaussian smearing of 0.05 eV and a cube 20 Å wide, with the Coulomb kernel cut off. The PAW files are Ni, O, C, N_GW and H. Each energy is the difference of two self-consistent total energies, with and without the hole (ΔSCF). The hole is spherical and has no spin, and the rest of the core is frozen. The runs have no spin. The electron leaves the molecule. With a hole the bands' fillings are held, with few or no empty bands, so VASP's warnings of too few bands and of their order are expected. The energy is minimised until a step gains under 3 meV, or for at most 40 steps (twice, if those still gain over 30), in PBEsol from the ground state's orbitals, and then in each other functional from the last one's. That aims at the state which grows out of the ground state, though where the hole pulls an empty level down, electrons can drift into it. Charges are Bader's, from critic2, and count the hole's own. They're only a rough guide to a shift, since a hole makes its atom's basin swell, and the border between two atoms of one element moves easily.", "scale": "The calculation gives only differences, so each functional is made to match one measured line of each element, which no shift depends on: Ni 2p3/2 at 852.8 eV from the Fermi level in NiAl (as given by Hsu et al., 1988), with HSE06 made to match r²SCAN on Ni(CO)4 gas instead; O 1s at 539.9 eV in H2O gas (as given by Ozaki et al., 2016); C 1s at 290.84 eV in CH4 gas (as given by Wang and Chong, 2025); N 1s at 405.52 eV in NH3 gas (as given by Jana and Herbert, 2023). ", "known_errors": "Our lab check was on free molecules. r²SCAN missed 90 measured shifts between two gases or two atoms of one by 0.14 eV on average, or 7% of their mean size (HSE06 by 0.16 eV, RPBE by 0.21 eV and PBEsol by 0.17 eV), and by 0.8 at most, and had the right sign in 86 of the 86 of 0.2 eV or more. That met our own marks. It didn't cover all of this molecule's elements. A transition metal's own line in a compound is less sure: r²SCAN missed 6 measured shifts of Ti, Cr, Fe and Co between gases by 0.45 eV on average, or 18% (HSE06 by 0.30 eV). The scale of Ni is set in a metallic crystal, and carries over to other materials less well. On such scales r²SCAN's binding energies of gases were off from measurements by -0.1 to +0.1 eV for Sn, -1.2 to -0.3 eV for Ti, -1.1 to -0.3 eV for Cr, +0.3 to +0.4 eV for Fe and +0.2 to +0.9 eV for Co (at most 0.3%), and no other element was tested. A distance between such a line and another element's has that error too, and shifts between like compounds should be surer. On the molecules by which we chose the PAW files, r²SCAN's shifts differed on average from those of all-electron PySCF, whose whole core relaxes, by 0.08 eV for Ni (8%; 3 molecules; 0.23 eV in the final-state part alone), 0.03 eV for O (2%; 8 molecules; 0.05 eV in the final-state part alone), 0.05 eV for C (1%; 10 molecules; 0.03 eV in the final-state part alone) and 0.04 eV for N (1%; 8 molecules; 0.02 eV in the final-state part alone). A line also depends on its structure: bonds 0.02 Å shorter moved one molecule's Hf 4f by 0.22 eV.", "lines": [{"line": "Ni 2p3/2", "atom": "Ni1", "which_is": "Ni bonded to 2 O and 2 N", "atoms_like_it_with_itself": 1, "bond_lengths_ang": {"O": [1.83, 1.83], "N": [1.92, 1.92]}, "doubt": "The functionals differ by over 1 eV, which is far more than usual.", "binding_energy_eV": {"r²SCAN": 859.0, "HSE06": 860.15, "RPBE": 858.58, "PBEsol": 858.65}, "shifts": [{"from": "free Ni(CO)4's Ni bonded to 4 C", "eV": {"r²SCAN": -2.82, "HSE06": -1.67, "RPBE": -3.07, "PBEsol": -3.12}, "initial-state_part_in_r²SCAN_eV": -3.61, "final-state_part_in_r²SCAN_eV": 0.79}], "in_r²SCAN": {"bader_charge_without_and_with_the_hole_e": [0.88, 1.0]}}, {"line": "O 1s", "atom": "O2", "which_is": "O bonded to C and Ni", "atoms_like_it_with_itself": 2, "bond_lengths_ang": {"C": [1.4], "Ni": [1.83]}, "binding_energy_eV": {"r²SCAN": 535.01, "HSE06": 534.95, "RPBE": 534.93, "PBEsol": 535.22}, "shifts": [{"from": "free H2O's O bonded to 2 H", "eV": {"r²SCAN": -4.89, "HSE06": -4.95, "RPBE": -4.97, "PBEsol": -4.68}, "initial-state_part_in_r²SCAN_eV": -2.04, "final-state_part_in_r²SCAN_eV": -2.85}], "in_r²SCAN": {"bader_charge_without_and_with_the_hole_e": [-1.13, -0.69]}}, {"line": "C 1s", "atom": "C3", "which_is": "C bonded to O and 3 C", "atoms_like_it_with_itself": 2, "bond_lengths_ang": {"O": [1.4], "C": [1.53, 1.53, 1.54]}, "binding_energy_eV": {"r²SCAN": 291.04, "HSE06": 291.12, "RPBE": 290.94, "PBEsol": 291.15}, "shifts": [{"from": "free CH4's C bonded to 4 H", "eV": {"r²SCAN": 0.2, "HSE06": 0.28, "RPBE": 0.1, "PBEsol": 0.31}, "initial-state_part_in_r²SCAN_eV": 1.59, "final-state_part_in_r²SCAN_eV": -1.39}], "in_r²SCAN": {"bader_charge_without_and_with_the_hole_e": [0.67, -0.47]}}, {"line": "C 1s", "atom": "C4", "which_is": "C bonded to 3 H and C", "atoms_like_it_with_itself": 4, "bond_lengths_ang": {"H": [1.09, 1.09, 1.09], "C": [1.53]}, "binding_energy_eV": {"r²SCAN": 289.75, "HSE06": 289.75, "RPBE": 289.7, "PBEsol": 289.8}, "shifts": [{"from": "free CH4's C bonded to 4 H", "eV": {"r²SCAN": -1.09, "HSE06": -1.09, "RPBE": -1.14, "PBEsol": -1.04}, "initial-state_part_in_r²SCAN_eV": -0.14, "final-state_part_in_r²SCAN_eV": -0.95}], "in_r²SCAN": {"bader_charge_without_and_with_the_hole_e": [0.02, -1.09]}}, {"line": "C 1s", "atom": "C5", "which_is": "C bonded to 2 H, N and C", "atoms_like_it_with_itself": 2, "bond_lengths_ang": {"H": [1.09, 1.1], "N": [1.5], "C": [1.53]}, "binding_energy_eV": {"r²SCAN": 290.72, "HSE06": 290.8, "RPBE": 290.65, "PBEsol": 290.77}, "shifts": [{"from": "free CH4's C bonded to 4 H", "eV": {"r²SCAN": -0.12, "HSE06": -0.04, "RPBE": -0.19, "PBEsol": -0.07}, "initial-state_part_in_r²SCAN_eV": 1.18, "final-state_part_in_r²SCAN_eV": -1.3}], "in_r²SCAN": {"bader_charge_without_and_with_the_hole_e": [0.34, -0.76]}}, {"line": "N 1s", "atom": "N6", "which_is": "N bonded to 3 C and Ni", "atoms_like_it_with_itself": 2, "bond_lengths_ang": {"C": [1.48, 1.48, 1.5], "Ni": [1.92]}, "binding_energy_eV": {"r²SCAN": 405.39, "HSE06": 405.47, "RPBE": 405.36, "PBEsol": 405.59}, "shifts": [{"from": "free NH3's N bonded to 3 H", "eV": {"r²SCAN": -0.13, "HSE06": -0.05, "RPBE": -0.16, "PBEsol": 0.07}, "initial-state_part_in_r²SCAN_eV": 1.95, "final-state_part_in_r²SCAN_eV": -2.08}], "in_r²SCAN": {"bader_charge_without_and_with_the_hole_e": [-1.05, -1.11]}}, {"line": "C 1s", "atom": "C7", "which_is": "C bonded to 3 H and N", "atoms_like_it_with_itself": 4, "bond_lengths_ang": {"H": [1.09, 1.09, 1.1], "N": [1.48]}, "binding_energy_eV": {"r²SCAN": 291.01, "HSE06": 291.08, "RPBE": 290.92, "PBEsol": 290.99}, "shifts": [{"from": "free CH4's C bonded to 4 H", "eV": {"r²SCAN": 0.17, "HSE06": 0.24, "RPBE": 0.08, "PBEsol": 0.15}, "initial-state_part_in_r²SCAN_eV": 1.13, "final-state_part_in_r²SCAN_eV": -0.96}], "in_r²SCAN": {"bader_charge_without_and_with_the_hole_e": [0.28, -0.77]}}], "agreement_of_the_functionals": {"shifts_whose_sign_they_agree_on": 4, "shifts_whose_sign_they_disagree_on": 0, "other_shifts_within_0.1_eV_of_zero_in_one_or_more": 3, "their_mean_span": "0.37 eV, or 28% of the shifts' mean size"}, "structure": {"about": "In Å. The atoms with lines are numbered.", "atoms": ["Ni1 0.00 0.00 0.00", "O2 -1.67 -0.63 0.41", "C3 -1.60 -1.79 1.19", "C4 2.92 2.01 -1.91", "C5 -0.50 -1.53 2.23", "N6 0.67 -0.87 1.58", "C7 1.26 0.15 2.47", "O 1.65 0.71 -0.36", "C 1.80 0.99 -1.72", "C 2.14 -0.29 -2.50", "C 0.47 1.63 -2.17", "N -0.67 0.88 -1.57", "C -1.25 -0.10 -2.52", "C -1.75 1.81 -1.17", "H 2.71 2.91 -1.34", "H 3.85 1.58 -1.53", "H 3.06 2.27 -2.96", "H 3.13 -0.63 -2.19", "H 1.44 -1.09 -2.25", "H 2.15 -0.14 -3.58", "H 0.44 2.64 -1.76", "H 0.35 1.69 -3.26", "H -1.70 0.43 -3.37", "H -0.47 -0.76 -2.89", "H -2.00 -0.67 -1.99", "H -2.54 1.23 -0.70", "H -1.35 2.52 -0.44", "H -2.13 2.35 -2.04", "C -1.32 -3.01 0.31", "C -2.93 -1.99 1.92", "C 1.73 -1.84 1.24", "H -2.18 -3.19 -0.34", "H -1.13 -3.92 0.89", "H -0.46 -2.83 -0.34", "H -2.91 -2.88 2.56", "H -3.72 -2.11 1.18", "H -3.16 -1.12 2.53", "H -0.90 -0.83 2.96", "H -0.16 -2.43 2.77", "H 2.08 0.64 1.94", "H 1.61 -0.31 3.39", "H 0.50 0.90 2.70", "H 2.16 -2.26 2.16", "H 1.33 -2.64 0.63", "H 2.50 -1.31 0.68"]}, "run_times": ["the ground state of a molecule in VASP, in PBEsol and then RPBE and then r²SCAN and then HSE06 (45 atoms): 857 s on 16 vCPUs (AMD EPYC).", "a core hole of a molecule in VASP, in PBEsol and then RPBE and then r²SCAN and then HSE06, 7 runs (45 atoms): 569 to 842 s each on 16 vCPUs (AMD EPYC, Intel Xeon)."]}